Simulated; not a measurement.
{"formula": "C17H13F3O2S", "space_group": "P-1", "property": "orbital make-up of the electronic states", "method": {"name": "r²SCAN+rVV10, with Löwdin's projections of the states", "program": "our DFT code", "known_error": "In our tests on 61 crystals, our DFT code and VASP agreed within 0.05 eV on a centre and 1 point on a share nine times in ten, but another choice of orbitals often changes a share by 10 to 60% of itself, and typically moves a centre by 0.1 eV, or by 0.3 for an early metal's d and 0.7 for a metal's p."}, "notes": ["Our DFT code projects the states on free atoms' orbitals, made orthogonal by Löwdin's method, and our own script averages over energy, so counts and shares are approximate.", "A shell's centre is the mean energy of the middle 80% of its filled states, over all its element's atoms, and its marks are the means around their 10% and 90% points. Its count includes its share of the bonds, so a formally empty shell has one too.", "Energies are from the valence-band top, and states are counted down to −12 eV. A shell may have gaps between its marks, so its centre is a mean and needn't be a level. Weight in a distant band can pull a mark far out, and the centre too.", "The shares of the highest filled and the lowest empty state are means over any states that are degenerate with them. Those within 0.3 eV can differ, since a flatter band nearby can outweigh that state.", "The rest of the states lies in shells that aren't named, such as most elements' outer s, or in no orbital, as between the atoms.", "The remaining notes are on the crystal's structure and ground state.", "In a crystal of molecules, the gap in r²SCAN+rVV10 was typically 35 to 45% narrower than by G₀W₀ in our tests."], "caution": "Some of these results are doubtful; see the notes after them.", "structure": {"cell": {"a": 6.083, "b": 9.747, "c": 13.046, "alpha": 76.27, "beta": 86.35, "gamma": 88.94}, "sites": [["C", "2i", 0.004, 0.2298, 0.4447], ["C", "2i", 0.0123, 0.0342, 0.8406], ["C", "2i", 0.0225, 0.2195, 0.1302], ["C", "2i", 0.0601, 0.7483, 0.3743], ["C", "2i", 0.0634, 0.2863, 0.528], ["C", "2i", 0.0896, 0.8272, 0.1611], ["C", "2i", 0.1115, 0.0894, 0.1241], ["C", "2i", 0.1755, 0.8588, 0.5438], ["C", "2i", 0.1932, 0.7691, 0.8288], ["C", "2i", 0.2302, 0.0228, 0.8021], ["C", "2i", 0.2391, 0.807, 0.0858], ["C", "2i", 0.2432, 0.836, 0.3646], ["C", "2i", 0.2522, 0.3826, 0.5123], ["C", "2i", 0.2852, 0.6302, 0.8167], ["C", "2i", 0.2998, 0.8906, 0.4479], ["C", "2i", 0.3189, 0.8923, 0.7971], ["C", "2i", 0.3716, 0.6755, 0.0935], ["H", "2i", 0.1014, 0.2575, 0.3703], ["H", "2i", 0.1224, 0.3138, 0.1038], ["H", "2i", 0.2175, 0.9022, 0.609], ["H", "2i", 0.2315, 0.6052, 0.7447], ["H", "2i", 0.2729, 0.8887, 0.0143], ["H", "2i", 0.2809, 0.0829, 0.0945], ["H", "2i", 0.2294, 0.5443, 0.8827], ["H", "2i", 0.3275, 0.1182, 0.7756], ["H", "2i", 0.3418, 0.8608, 0.2906], ["H", "2i", 0.4432, 0.9582, 0.4372], ["H", "2i", 0.4647, 0.6311, 0.8108], ["H", "2i", 0.4883, 0.885, 0.767], ["H", "2i", 0.5082, 0.4509, 0.4252], ["O", "2i", 0.2844, 0.4546, 0.5761], ["O", "2i", 0.3803, 0.3853, 0.427], ["S", "2i", 0.0058, 0.3165, 0.7357], ["F", "2i", 0.2524, 0.5618, 0.0876], ["F", "2i", 0.476, 0.6385, 0.1843], ["F", "2i", 0.4701, 0.3071, 0.986]], "relaxed_in": "r²SCAN+rVV10", "starting_structure": "a measured one from the Crystallography Open Database"}, "values": {"filled_shells": {"C 2p": {"electrons_per_atom": 2.7, "centre_eV": -4.95, "lower_mark_eV": -9.6, "upper_mark_eV": -1.2}, "H 1s": {"electrons_per_atom": 0.7, "centre_eV": -5.78, "lower_mark_eV": -10.2, "upper_mark_eV": -3.1}, "O 2p": {"electrons_per_atom": 4.7, "centre_eV": -4.49, "lower_mark_eV": -9.0, "upper_mark_eV": -1.5}, "S 3p": {"electrons_per_atom": 3.9, "centre_eV": -2.71, "lower_mark_eV": -7.0, "upper_mark_eV": -0.1}, "F 2p": {"electrons_per_atom": 5.2, "centre_eV": -6.12, "lower_mark_eV": -9.8, "upper_mark_eV": -4.3}}, "shares_within_0.3_eV_of_the_valence_band_top_percent": {"S 3p": 50, "C 2p": 44, "O 2p": 3, "F 2p": 1, "the rest": 2}, "shares_within_0.3_eV_of_the_conduction_band_bottom_percent": {"C 2p": 83, "O 2p": 8, "F 2p": 2, "H 1s": 1, "S 3p": 1, "the rest": 5}, "shares_of_the_highest_filled_state_percent": {"S 3p": 48, "C 2p": 45, "O 2p": 4, "F 2p": 1, "the rest": 2}, "shares_of_the_lowest_empty_state_percent": {"C 2p": 81, "O 2p": 9, "F 2p": 2, "H 1s": 1, "S 3p": 1, "the rest": 6}}, "ground_state": {"method": "r²SCAN+rVV10", "program": "our DFT code", "energy_above_hull_meV_per_atom": 220, "magnetic_order": "none"}, "notes_on_the_results": {"notes": ["What a shell has below the lowest energy that is counted, as in the 2s bands of N, O and F, is left out, so its count can be short. That limit may run through a band here, so the marks and centres of H 1s may depend on it.", "The remaining notes are on the crystal's structure and ground state.", "Its volume ends 6% smaller than in the measured structure from which it began. The calculation leaves out thermal and zero-point expansion."]}, "run_times": {"this_property": ["Our DFT code, r²SCAN+rVV10 single point with density of states (72 atoms, 36 k-points, 270-point k-mesh for the density of states): 3.2 min on 16 vCPUs (AMD EPYC)."]}}